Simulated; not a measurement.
{"formula": "Nd5Ga3", "space_group": "I4/mcm", "property": "relaxed structure and formation energy", "method": {"name": "r²SCAN", "program": "our DFT code", "known_error": "On compounds of trivalent lanthanides with 4f in the core in our tests, it missed measured volumes by 1.5% and five formation enthalpies by 0.1 eV per atom on average. Its competing phases and elements may have used one too. Put on one zero, their energies agreed within 0.13 meV per atom in nine of ten, but about one magnetic run in fifty ended in another state."}, "notes": ["A learned potential took the relaxation's first steps, and DFT finished it. No distortion of lower symmetry was looked for, except any that an order of spins or orbitals brings, so the crystal may be unstable against one.", "The hull is built from a list of measured and predicted phases of these elements, in the same method. Most of those were relaxed by a learned potential and then loosely by DFT, which in a few left the potential's cell as it was.", "The states at the Fermi level are averaged over about 0.1 eV.", "A label such as Nd1 counts that element's sites, in the structure's order.", "The formation energy is relative to double hcp Nd and α-Ga.", "Nd is calculated as trivalent, with its 4f electrons held in the core, so their moment and levels are left out. Its PAW file is pslibrary's, regenerated with an added f projector that was set by agreement with VASP.", "Holding 4f in the core leaves false steps in formation energy from one lanthanide to the next. The energy above the hull mostly cancels these steps. A frozen 4f shell overstates the lanthanides' contraction. In our r²SCAN tests against measured cells, insulators' volumes were typically 2% too large with Pr or Nd and 1 to 2% too small with Dy to Tm, against 0.5% too large with Y, La or Lu."], "caution": "Some of these results are doubtful; see the notes after them.", "values": {"formation_energy_eV_per_atom": -0.533, "energy_above_hull_meV_per_atom": 14, "band_gap_eV": 0.0, "states_at_fermi_level_per_eV_per_atom": 0.99, "unenhanced_sommerfeld_coefficient_mJ_per_K2_per_mol_of_atoms": 2.32, "density_g_per_cm3": 6.83, "volume_Å3_per_atom": 28.29, "magnetic_order_without_4f_moments": "ferromagnetic", "kind_of_order_is_decided_in_this_method": false, "net_moment_without_4f_moments_μB_per_formula_unit": 1.22, "dimensions_of_bonding": 3, "is_polar": false, "nearest_neighbours_Å": {"Ga–Ga": 2.59, "Nd–Ga": 3.16}, "neighbours": {"Nd1": "6 Ga (4 at 3.16 and 2 at 3.65 Å) and 8 Nd at 3.63 Å", "Nd2": "5 Ga (1 at 3.18, 2 at 3.19 and 2 at 3.26 Å) and 10 Nd at 3.40 to 4.11 Å", "Ga1": "10 Nd (8 at 3.26 and 2 at 3.65 Å)", "Ga2": "1 Ga at 2.59 Å and 8 Nd (2 at 3.16, 2 at 3.18 and 4 at 3.19 Å)"}, "lowest_mixture_of_other_formulas": [{"formula": "Nd3Ga2", "space_group": "I4/mcm", "share_of_atoms": 0.729, "formation_energy_eV_per_atom": -0.576, "structure_is_from": "the Materials Project"}, {"formula": "Nd9Ga4", "space_group": "I4/m", "share_of_atoms": 0.271, "formation_energy_eV_per_atom": -0.445, "structure_is_from": "the Materials Project"}], "energy_above_that_mixture_meV_per_atom": 8}, "structure": {"cell": {"a": 7.877, "c": 14.591}, "sites": [["Nd", "4c", 0, 0, 0], ["Nd", "16l", 0.1747, 0.6747, 0.1486], ["Ga", "4a", 0, 0, 0.25], ["Ga", "8h", 0.3839, 0.8839, 0]], "relaxed_in": "r²SCAN", "before_relaxation": {"source": "a calculated one from the Materials Project", "space_group": "I4/mcm", "cell": {"a": 7.877, "c": 14.556}, "sites": [["Nd", "4c", 0, 0, 0], ["Nd", "16l", 0.1746, 0.6746, 0.1488], ["Ga", "4a", 0, 0, 0.25], ["Ga", "8h", 0.3841, 0.8841, 0]]}}, "notes_on_the_results": {"notes": ["Its only moments lie outside the 4f shells of Nd. The real crystal's order would be set by the 4f moments, which are left out.", "The crystal lies 14 meV per atom above another structure of this formula, one built by analogy with a form of Pr₅Ga₃, in space group P4/ncc. That structure has a formation energy of −0.546 eV per atom and 28.3 Å³ per atom, and is listed with 32 atoms in its primitive cell. On its own mesh of k-points, that structure's gap is zero in r²SCAN.", "The magnetic order is undecided, since the lowest states are too close to rank with confidence. DFT often gives a metal weak moments, outside its 4f shells, that the real one lacks, so this one's may not be real."]}, "run_times": {"relaxation_and_ground_state": ["The learned potential PET-OMat, first guess at the structure, which DFT may not use (16 atoms): 9 s on 4 vCPUs (AMD EPYC).", "Our DFT code, r²SCAN single point, 5 runs (16 atoms): from 13 s (75 k-points, light settings) to 64 s (75 k-points, spin-polarised, light settings) on 4 vCPUs (AMD EPYC), summing to 3.6 min.", "Our DFT code, r²SCAN single point, 5 runs (spin-polarised): from 23 s (16 atoms, 128 k-points, light settings) to 77 s (16 atoms, 200 k-points) on 16 vCPUs (AMD EPYC), summing to 3.8 min.", "Our DFT code, r²SCAN relaxation (16 atoms, 5×5×5 k-mesh, spin-polarised, 6 steps): 2.9 min on 16 vCPUs (AMD EPYC).", "Our DFT code, r²SCAN relaxation (16 atoms, 5×5×5 k-mesh, spin-polarised, 5 steps): 37 s on 16 vCPUs (AMD EPYC).", "Our DFT code, r²SCAN single point (16 atoms, 75 k-points, spin-polarised, light settings): 85 s on 16 vCPUs (AMD EPYC).", "Our DFT code, r²SCAN single point with band energies (16 atoms, 200 k-points, bands at 61 k-points, spin-polarised): 87 s on 16 vCPUs (AMD EPYC).", "Together these used 3.0 vCPU-hours."]}}